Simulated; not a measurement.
{"formula": "Rb3Pr3P4S16", "space_group": "P-1", "property": "band gap under pressure", "method": {"name": "r²SCAN+rVV10, from cells of slightly less and more volume with the shape and atoms relaxed, at 0 K", "program": "our DFT code", "known_error": "In our tests of r²SCAN on nine mostly stiff crystals without moments, the gap's dE/d ln V was on average 1.0 eV from the measured one and its dE/dP 7 meV per GPa, though a soft crystal's error per GPa can be many times that; none of those tests used our PAW files with 4f in the core."}, "notes": ["With 4f held in the core, the band edges are those of the other electrons, and the real crystal may have a 4f level between them.", "The remaining notes are on the crystal's structure and ground state.", "Pr is calculated as trivalent, with its 4f electrons held in the core, so their moment and levels are left out. Its PAW file is pslibrary's, regenerated with an added f projector that was set by agreement with VASP.", "The gap in r²SCAN+rVV10 is usually too narrow, but the 4f levels that are left out, above all Pr's and Tb's, can really lie inside a wide gap, and make the real one narrower still."], "caution": "Some of these results are doubtful; see the notes after them.", "structure": {"cell": {"a": 9.267, "b": 10.505, "c": 14.499, "alpha": 83.52, "beta": 87.93, "gamma": 80.34}, "sites": [["Rb", "2i", 0.1105, 0.1901, 0.2537], ["Rb", "2i", 0.231, 0.4207, 0.6492], ["Rb", "2i", 0.2934, 0.9181, 0.923], ["Pr", "2i", 0.2462, 0.4685, 0.9978], ["Pr", "2i", 0.2571, 0.7193, 0.2644], ["Pr", "2i", 0.2681, 0.9836, 0.5254], ["P", "2i", 0.0329, 0.2791, 0.9021], ["P", "2i", 0.0528, 0.7465, 0.489], ["P", "2i", 0.4944, 0.4281, 0.1848], ["P", "2i", 0.4928, 0.0647, 0.6853], ["S", "2i", 0.0011, 0.6839, 0.9612], ["S", "2i", 0.0589, 0.9133, 0.3959], ["S", "2i", 0.0581, 0.876, 0.1244], ["S", "2i", 0.0752, 0.5581, 0.1751], ["S", "2i", 0.1279, 0.5891, 0.4228], ["S", "2i", 0.1569, 0.2522, 0.4667], ["S", "2i", 0.1799, 0.747, 0.6011], ["S", "2i", 0.252, 0.2593, 0.883], ["S", "2i", 0.2732, 0.0803, 0.7038], ["S", "2i", 0.2862, 0.6311, 0.8281], ["S", "2i", 0.3957, 0.9414, 0.1949], ["S", "2i", 0.3943, 0.2885, 0.1389], ["S", "2i", 0.43, 0.4662, 0.314], ["S", "2i", 0.4436, 0.6016, 0.0959], ["S", "2i", 0.4476, 0.1016, 0.3789], ["S", "2i", 0.4511, 0.7852, 0.4058]], "relaxed_in": "r²SCAN+rVV10", "starting_structure": "a measured one from the Crystallography Open Database"}, "values": {"gap_slope_with_pressure_meV_per_GPa": -41.4, "gap_slope_with_log_volume_eV": 0.81, "least_direct_gap_slope_with_log_volume_eV": 0.83, "hydrostatic_bulk_modulus_GPa": 19.5}, "ground_state": {"method": "r²SCAN+rVV10", "program": "our DFT code", "energy_above_hull_meV_per_atom": 0, "band_gap_eV": 2.58, "magnetic_order_without_4f_moments": "none"}, "notes_on_the_results": {"notes": ["With 2% less and more volume (steps of 0.02 in ln V), and the shape and atoms relaxed, the pressure changes by +0.42 and −0.36 GPa, which is a bulk modulus of 19.5 GPa. Each 1% of volume changes a by 0.27%, b by 0.33% and c by 0.34%, and the angles too.", "The r²SCAN+rVV10 gap changes by −19 meV when squeezed and by +13 meV when stretched, so dE/d ln V is 0.81 eV and dE/dP is −41.4 meV per GPa.", "The least direct gap changes by −18 meV when squeezed and by +15 meV when stretched, so its dE/d ln V is 0.83 eV and its dE/dP is −42.3 meV per GPa.", "A slope of under 1 eV in the volume is within the method's error, so even its sign is unsure."]}, "run_times": {"this_property": ["Our DFT code, r²SCAN+rVV10 relaxation in a fixed cell, 11 runs (52 atoms, 32 k-points): from 42 s (4 steps) to 4.4 min (6 steps) on 16 vCPUs, summing to 28 min.", "Our DFT code, r²SCAN+rVV10 single point with band energies, 3 runs (52 atoms, 8 k-points, bands at 44 k-points): 25 to 99 s each on 16 vCPUs, summing to 3.1 min.", "Together these used 8.3 vCPU-hours."]}}